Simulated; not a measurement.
{"formula": "V6Rh5Ir", "space_group": "C2/m", "property": "magnetocrystalline anisotropy and orbital moments", "method": {"name": "r²SCAN with spin–orbit coupling, in the projected form, by second variation, summed by tetrahedra, without the spins' canting", "program": "dft", "known_error": "On 20 ferromagnetic metals in our tests, given their measured structures and orders, it had the measured easy direction for 16 and the anisotropy constant within a factor of two for 10, but another order can reverse its sign. r²SCAN has no unique form for spins that can tilt. On 60 random magnets with small cells, in the DFT code but with smearing, older PAW data and coarser k-meshes, the spin–orbit part in its multicollinear form, which we trust less, differed from the projected form's by a median of 21%, and had the other sign for 6."}, "notes": ["These values belong to the calculated collinear order, which may well not be the real one, and another order would have others.", "With so heavy an element, second variation can be a third off a self-consistent result.", "An element's sites are numbered as they come in the structure.", "The remaining notes are on the crystal's structure and ground state.", "r²SCAN can give a metal moments that are too large, or that the real one lacks, and can choose the wrong order."], "caution": "The crystal's structure or ground state is in some doubt; see the notes after the results.", "structure": {"cell": {"a": 13.508, "b": 3.979, "c": 7.103, "beta": 121.43}, "sites": [["V", "4i", 0.1505, 0, 0.9013], ["V", "4i", 0.1792, 0, 0.4304], ["V", "4i", 0.4726, 0, 0.7218], ["Rh", "2a", 0, 0, 0], ["Rh", "4i", 0.3329, 0, 0.3015], ["Rh", "4i", 0.3338, 0, 0.8654], ["Ir", "2c", 0, 0, 0.5]], "relaxed_in": "r²SCAN", "starting_structure": "a calculated one from the Alexandria database"}, "values": {"anisotropy_constant_MJ_per_m3": 0.2, "anisotropy_energy_meV_per_magnetic_atom": 0.1, "easy_axis": "[301]", "hard_axis": "b", "direction_is_clear_of_the_k_point_error": true, "spin_magnetisation_T": 0.12, "orbital_moments_μB": {"spins along [301]": {"V3": -0.005, "V2": -0.004, "Rh1": -0.004, "Rh3": 0.003, "Rh2": 0.004}, "spins along [0.20 0 1]": {"V3": 0.006, "V2": -0.003, "Rh1": 0.002, "Rh3": 0.004, "Rh2": 0.0}}}, "ground_state": {"method": "r²SCAN", "program": "dft", "energy_above_hull_meV_per_atom": 26, "magnetic_order": "ferrimagnetic", "kind_of_order_is_decided_in_this_method": false}, "notes_on_the_results": {"notes": ["Spin–orbit coupling is added to the collinear state by second variation. In r²SCAN the spin moments within atomic spheres are V3 0.98, V1 0.24, V2 −0.45, Rh3 −0.03 μB. The magnetic atoms are taken to be those of V3.", "The easiest direction is [301]. Spins along [0.20 0 1] cost 0.103 meV per magnetic atom more, and along b, the hardest, 0.126. The barrier between the first two is K = 0.203 MJ/m³, to within about 0.017 from the k-points and how they are summed.", "In meV per magnetic atom, the energy along [0.20 0 1] less that along [301] is made of +0.114 from spin–orbit coupling in second variation with smearing, −0.007 from removing the smearing and −0.004 from the dipolar fields between the atoms (without a sample's shape). Half the change in each element's spin–orbit energy is V +0.007, Rh +0.010, Ir +0.098. That splits what two elements cause together equally between them, and would add up to the first part if second order were exact.", "Orbital moments are means over a site's atoms, projected on orthogonalised (Löwdin) atomic orbitals, in second variation, and positive where parallel to the atom's spin.", "The anisotropy field 2|K|/M would be 4.3 T and the hardness 4.23, but no field, magnetic hardness or energy product is given as a value where μ₀M is under 0.2 T.", "The dipolar part is summed over the spin density of the run without spin–orbit coupling. It leaves out each atom's field on itself, taking an atom to be all the points that lie nearest to it.", "In its projected form, r²SCAN sees the spin density only along the direction that is being tested, so a tilt of the spins away from that direction has no exchange field. Symmetry lets the spins cant when they lie along some of these directions. The projected form leaves out the energy of that canting, which can exceed the whole anisotropy, and reverse its sign.", "The finest k-mesh has 2,160 points. The directions' energies are summed on it by tetrahedra, which have no smearing but converge more slowly with the k-mesh. The density, the spin and orbital moments and the elements' shares have a Gaussian smearing of 0.1 eV. The PAW data and the cutoff, of 627 eV, are the defaults of the DFT code.", "The anisotropy is for 0 K, and includes the dipolar energy. We haven't tested the orbital moments against measurements. The anisotropy belongs to the distorted crystal, and can be quite different in space group Immm, with which the relaxation began.", "The remaining notes are on the crystal's structure and ground state.", "The crystal's relaxation began in space group Immm with 12 atoms in the primitive cell, and didn't keep that symmetry.", "The magnetic order is undecided, since the lowest states are too close to rank with confidence.", "Against the structure on which the magnetic orders were first compared, the lowest one's relaxation strains the crystal by up to 2.7% and shifts atoms by up to 0.32 Å."]}, "run_times": {"this_property": ["r²SCAN single point (12 atoms, 270 k-points, spin-polarised): 1.9 min on 8 vCPUs (Intel Xeon).", "NumPy and SciPy, dipolar sum over the spin density: 12 s on 8 vCPUs (Intel Xeon).", "r²SCAN single point with force-theorem magnetic anisotropy, continued from the converged state (12 atoms, 270 k-points, 2,160-point k-mesh for the non-self-consistent bands, spin-polarised): 17 min on 8 vCPUs (Intel Xeon).", "Together these used 2.5 vCPU-hours."]}}